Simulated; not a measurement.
{"formula": "La2SF4", "space_group": "P4_2/mnm", "property": "electric field gradients and quadrupole couplings", "method": {"name": "r²SCAN", "program": "dft", "known_error": "In our tests on 74 crystals, 83 quadrupole couplings of various elements lay typically 10% from the measured ones, and within 25% four times in five, though small ones can be far off."}, "notes": ["The gradients are for atoms at rest. Vzz is the tensor's principal value of largest size. A coupling is the size of eQVzz/h, for the isotope's tabulated quadrupole moment Q (Stone, IAEA, INDC(NDS)-0833, 2021).", "The remaining notes are on the crystal's structure and ground state.", "The gap of a halide in r²SCAN is typically 25 to 35% too narrow, by our tests."], "caution": "The crystal's structure or ground state is in some doubt; see the notes after the results.", "structure": {"cell": {"a": 7.479, "c": 3.999}, "sites": [["La", "4f", 0.2804, 0.2804, 0], ["S", "2a", 0, 0, 0], ["F", "8i", 0.1671, 0.5894, 0]], "relaxed_in": "r²SCAN", "starting_structure": "a calculated one from the Alexandria database"}, "values": {"sites": {"La": {"Vzz_1e21_V_per_m2": 7.87, "asymmetry": 0.42, "Vzz_axis": "at right angles to c", "isotope": "139La", "quadrupole_coupling_size_MHz": 39.2, "highest_NQR_line_MHz": 8.25}, "S": {"Vzz_1e21_V_per_m2": 1.33, "asymmetry": 0.16, "isotope": "33S", "quadrupole_coupling_size_MHz": 2.23, "highest_NQR_line_MHz": 1.12}, "F": {"Vzz_1e21_V_per_m2": -4.09, "asymmetry": 0.4}}}, "ground_state": {"method": "r²SCAN", "program": "dft", "energy_above_hull_meV_per_atom": 6, "magnetic_order": "none"}, "notes_on_the_results": {"notes": ["The remaining notes are on the crystal's structure and ground state.", "Another structure of this formula, one from OQMD in space group R-3m, lies 6 meV per atom below the crystal."]}, "run_times": {"this_property": ["r²SCAN single point with electric field gradients (14 atoms, 180 k-points): 14 s on 4 vCPUs (AMD EPYC)."]}}